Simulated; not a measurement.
{"formula": "KLi3GeO4", "space_group": "P-1", "property": "band gap under pressure", "method": {"name": "r²SCAN, from cells of slightly less and more volume with the shape and atoms relaxed, at 0 K", "program": "dft", "known_error": "In our tests of r²SCAN on nine mostly stiff crystals without moments, the gap's dE/d ln V was on average 1.0 eV from the measured one and its dE/dP 7 meV per GPa, though a soft crystal's error per GPa can be many times that."}, "notes": ["The remaining notes are on the crystal's structure and ground state.", "The gap in r²SCAN is typically 20 to 30% too narrow, by our tests."], "values": {"gap_slope_with_pressure_meV_per_GPa": 64.3, "gap_slope_with_log_volume_eV": -4.35, "least_direct_gap_slope_with_log_volume_eV": -4.34, "hydrostatic_bulk_modulus_GPa": 67.7}, "structure": {"cell": {"a": 5.83, "b": 7.447, "c": 9.889, "alpha": 83.47, "beta": 76.48, "gamma": 79.65}, "sites": [["K", "2i", 0.0014, 0.3836, 0.3845], ["K", "2i", 0.0414, 0.1412, 0.128], ["Li", "2i", 0.1897, 0.4485, 0.8969], ["Li", "2i", 0.1959, 0.1755, 0.6465], ["Li", "2i", 0.1889, 0.9439, 0.3958], ["Li", "2i", 0.4305, 0.0478, 0.8761], ["Li", "2i", 0.4645, 0.5744, 0.3714], ["Li", "2i", 0.4763, 0.322, 0.1136], ["Ge", "2i", 0.1655, 0.7061, 0.1484], ["Ge", "2i", 0.4427, 0.7907, 0.6342], ["O", "2i", 0.1401, 0.2038, 0.8491], ["O", "2i", 0.1787, 0.7111, 0.3244], ["O", "2i", 0.19, 0.9352, 0.593], ["O", "2i", 0.1929, 0.4859, 0.0905], ["O", "2i", 0.3482, 0.6093, 0.7573], ["O", "2i", 0.363, 0.8376, 0.0343], ["O", "2i", 0.3813, 0.3265, 0.5093], ["O", "2i", 0.3934, 0.1037, 0.278]], "relaxed_in": "r²SCAN", "starting_structure": "a measured one from the Crystallography Open Database"}, "ground_state": {"method": "r²SCAN", "program": "dft", "energy_above_hull_meV_per_atom": 0, "band_gap_eV": 4.88, "magnetic_order": "none"}, "notes_on_the_results": {"notes": ["With 2% less and more volume (steps of 0.02 in ln V), and the shape and atoms relaxed, the pressure changes by +1.42 and −1.28 GPa, which is a bulk modulus of 67.7 GPa. Each 1% of volume changes a by 0.38%, b by 0.32% and c by 0.26%, and the angles too.", "The r²SCAN gap changes by +87 meV when squeezed and by −87 meV when stretched, so dE/d ln V is −4.35 eV and dE/dP is 64.3 meV per GPa.", "The least direct gap changes by +87 meV when squeezed and by −87 meV when stretched, so its dE/d ln V is −4.34 eV and its dE/dP is 64.2 meV per GPa."]}, "run_times": {"this_property": ["r²SCAN relaxation in a fixed cell, 9 runs (36 atoms, 108 k-points): from 27 s (2 steps) to 54 s (5 steps) on 16 vCPUs, summing to 6.6 min.", "r²SCAN single point with band energies, 3 runs (36 atoms, bands at 78 k-points): from 19 s (30 k-points) to 20 s (24 k-points) on 16 vCPUs (AMD EPYC), summing to 58 s.", "Together these used 2.0 vCPU-hours."]}}